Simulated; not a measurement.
{"material": "amorphous SiO₂/largely crystalline HfO₂ with an oxide layer of 75% Ta and 25% Mg", "family": "dipole layers between amorphous silica and largely crystalline hafnia", "design": {"dopant": "Mg", "codopant": "Ta", "share": 75}, "added_cations_1e14_per_cm2": {"Mg": 1.81, "Ta": 5.44}, "method": "Learned potentials made this structure. NEP89 quenched the two films, and PET-MAD relaxed them, and then, with every mass set to 25 u, melted the middle of the stack at 5000 K, held it at 3200 K for 4.5 ps, cooled it to 1400 K in 9 ps and then to 100 K, and relaxed it. r²SCAN at 500 eV (PAW, Γ point, dipole correction) then relaxed it for up to 12 steps, towards 0.12 eV/Å. Atoms tagged 0 stayed where the potentials put them, and those tagged 2 moved as one body. The undoped stacks' and crystalline oxides' values were calculated beforehand in the DFT code, with the same PAW files. A threshold shift is the vacuum step of a blank, which is the same stack with a layer of HfO₂, less this stack's.", "check_against_measurements": "This method missed its check: for six elements, differences between mean shifts were 0.32 V off, where 0.25 was allowed and predicting no change gives 0.44. That supports a large change's direction, and not its size. The other quantities are unchecked.", "limits": "There is no silicon channel, gate metal or fixed charge, and the layer was put at the interface by hand. The potentials have no explicit long-range electrostatics. PET-MAD's energies favour large dipoles more than r²SCAN's do, so it probably exaggerates differences between layers. The slab's free faces can set its gap. The melt's height is fixed by an assumed volume for each oxide, which the added thickness mostly repeats.", "note": "This is one small glass. Its step scatters from glass to glass by 0.6 to 1.2 V, depending on the layer, so only the mean of many is a prediction. A state's shares are as the DFT code divides it among the atoms, and another division would give other shares.", "zero_of_the_shifts": "The blank only adds HfO₂ to HfO₂, which should shift nothing, yet its vacuum step lies 0.26 ± 0.05 V from that of the stack with no layer, for an unknown cause. So the zero of these shifts is unsure by about that much, and those from the blank were mostly more negative than the measured ones. This layer's mean shift is negative from the blank and positive from the stack with no layer, so the calculation doesn't show which way it moves a threshold.", "threshold_shift_of_all_cells_V": {"mean": -0.148, "standard_error": 0.067, "cells": 127, "mean_from_the_stack_with_no_layer": 0.116}, "r2SCAN": {"vacuum_step_hafnia_less_silica_eV": -0.952, "slab_gap_eV": 3.962, "highest_filled_state_shares": {"Si": 0.0, "O": 0.96, "Hf": 0.04, "Ta": 0.0, "Mg": 0.0}, "lowest_empty_state_shares": {"Si": 0.0, "O": 0.35, "Hf": 0.15, "Ta": 0.5, "Mg": 0.0}, "threshold_shift_V": -0.444, "largest_force_left_eV_per_angstrom": 0.126, "dopants": {"Mg": {"effective_coordination_number": 4.53, "oxygen_bond_angstrom": 2.061, "share_of_its_oxygens_on_Si": 0.29, "share_of_its_oxygens_on_Hf": 0.43}, "Ta": {"effective_coordination_number": 5.28, "oxygen_bond_angstrom": 1.945, "share_of_its_oxygens_on_Si": 0.07, "share_of_its_oxygens_on_Hf": 0.82}}, "Si_O_Si_bridges": 45, "oxygens_on_one_Si": 6, "O_O_bonds": 0}, "structure_from_the_learned_potentials": {"cell_angstrom": [10.5, 10.5, 29.0], "elements": "Si O O Si O O O O O O O O O O Si O O O O Si O Si O Si O O O Si O O Si O Si Si O O O O O Si O O Si Si Si Si Si O O O O O O Si Si O O O Si Si Si Si O O O O O O Si Si O O O O Hf O O Hf Hf O O Hf O O O O O Hf Hf O O Hf Hf O O Hf O O O O O Hf O O O Hf Hf Hf O O Hf O O O Hf O O O O O O O O Hf O Hf Hf Hf Hf O O O O O O O O Hf Hf Hf Hf O O O O O Ta O Ta O Ta O Ta O Ta O O Ta O O Mg O Mg O O O O O O", "tags": "1001111100110100100000001010110110011001000101000001100100111100111110012212212222211111122211212111212122211212122211221122112121112212122211111111111111111111111111111", "positions_angstrom": [[5.177, 5.052, 9.673], [6.033, 1.217, 6.169], [3.886, 8.082, 8.485], [2.823, 5.52, 11.399], [1.316, 1.422, 11.791], [0.023, 7.105, 11.498], [10.25, 0.462, 9.691], [6.074, 3.776, 9.994], [4.447, 2.524, 7.895], [1.002, 2.716, 5.132], [3.09, 2.822, 12.71], [7.865, 2.744, 11.659], [8.086, 0.843, 7.854], [1.269, 7.912, 9.437], [3.244, 1.565, 8.425], [6.092, 9.52, 7.701], [1.366, 4.852, 11.731], [9.304, 9.105, 7.904], [6.905, 5.936, 5.897], [1.547, 9.244, 5.736], [5.449, 5.414, 8.148], [9.769, 4.477, 8.364], [0.288, 3.91, 7.264], [2.596, 6.413, 5.859], [6.712, 0.138, 12.175], [10.462, 9.365, 5.456], [8.17, 9.614, 10.227], [6.982, 0.121, 6.871], [3.912, 5.304, 12.588], [3.56, 4.956, 10.046], [2.14, 1.703, 5.747], [9.082, 5.05, 11.847], [5.446, 5.94, 12.349], [4.805, 9.402, 8.672], [7.857, 9.764, 5.803], [8.651, 3.369, 9.121], [2.65, 7.14, 11.425], [8.753, 5.523, 7.674], [1.642, 5.239, 5.261], [2.924, 1.824, 11.466], [5.622, 3.816, 5.996], [9.032, 7.354, 5.84], [8.516, 5.862, 6.11], [8.112, 9.822, 11.871], [4.952, 2.414, 6.345], [0.288, 0.267, 11.241], [9.152, 8.893, 6.268], [4.192, 6.049, 5.839], [2.104, 0.169, 5.195], [2.278, 7.878, 5.154], [9.487, 4.816, 5.249], [2.79, 2.099, 9.872], [1.24, 9.47, 11.483], [5.515, 5.344, 6.512], [2.284, 7.912, 8.236], [6.57, 1.408, 9.91], [2.138, 6.531, 7.414], [2.01, 1.713, 7.383], [8.927, 10.307, 8.926], [1.304, 7.942, 11.028], [10.416, 5.511, 11.177], [7.407, 2.861, 10.119], [3.814, 0.082, 8.263], [1.738, 9.137, 7.339], [0.039, 5.178, 9.588], [9.489, 0.145, 12.204], [5.722, 6.123, 10.765], [4.304, 0.972, 11.543], [5.721, 0.459, 10.932], [0.465, 4.179, 5.674], [3.65, 2.209, 5.397], [0.61, 6.558, 15.288], [7.465, 10.13, 23.802], [2.217, 3.119, 23.819], [7.143, 8.579, 19.768], [2.217, 10.123, 23.807], [4.66, 6.616, 23.868], [0.348, 4.924, 19.384], [6.089, 3.119, 22.328], [9.904, 3.123, 23.865], [7.464, 3.126, 23.795], [0.844, 10.124, 22.335], [9.906, 6.626, 23.859], [0.998, 5.103, 17.522], [1.424, 10.098, 20.108], [1.317, 8.022, 17.954], [6.651, 1.224, 17.736], [4.75, 2.241, 17.558], [10.034, 4.912, 15.621], [2.216, 6.626, 23.818], [4.66, 3.114, 23.863], [0.846, 3.125, 22.344], [7.082, 4.923, 19.233], [8.61, 2.588, 18.792], [10.229, 4.874, 22.05], [3.347, 10.366, 15.202], [2.253, 8.371, 21.855], [8.982, 5.38, 19.457], [6.625, 8.6, 17.849], [6.122, 10.157, 20.256], [7.501, 8.373, 21.85], [6.598, 5.248, 15.846], [10.228, 8.375, 22.044], [8.326, 4.763, 17.015], [2.256, 4.876, 21.862], [8.759, 8.374, 23.432], [3.509, 1.366, 23.44], [7.35, 1.352, 19.689], [4.037, 7.952, 19.052], [7.503, 4.881, 21.846], [2.096, 1.457, 19.674], [4.66, 10.116, 23.866], [7.084, 9.765, 15.377], [9.906, 10.124, 23.858], [8.756, 1.374, 23.429], [7.5, 1.374, 21.844], [9.992, 3.578, 14.027], [6.486, 6.648, 20.169], [10.228, 1.377, 22.045], [4.973, 1.367, 22.044], [3.936, 1.346, 19.126], [1.838, 4.133, 15.133], [4.978, 4.87, 22.053], [3.508, 8.366, 23.441], [9.151, 7.965, 16.511], [2.188, 8.248, 19.697], [8.756, 4.874, 23.432], [8.255, 9.689, 16.963], [6.09, 10.12, 22.333], [1.482, 1.435, 17.768], [5.987, 6.06, 17.698], [0.976, 3.131, 20.141], [2.253, 1.378, 21.856], [4.976, 8.368, 22.05], [8.326, 5.55, 14.652], [7.466, 6.625, 23.812], [1.776, 9.102, 15.185], [0.847, 6.624, 22.341], [6.095, 6.62, 22.338], [3.512, 4.867, 23.446], [8.185, 3.948, 13.233], [5.959, 7.306, 15.464], [5.494, 7.385, 12.92], [6.359, 3.136, 20.143], [4.566, 4.575, 15.55], [4.106, 1.616, 15.831], [0.325, 1.318, 16.339], [3.395, 3.747, 17.887], [4.881, 7.705, 17.336], [4.669, 9.73, 13.914], [7.988, 2.714, 16.915], [8.767, 1.085, 16.178], [2.835, 4.874, 16.518], [6.268, 3.661, 17.508], [6.251, 8.708, 14.093], [6.191, 4.762, 13.198], [1.441, 1.253, 14.857], [0.57, 8.154, 16.272], [10.394, 10.022, 16.796], [7.249, 3.221, 15.138], [4.406, 3.741, 13.815], [7.864, 8.626, 12.919], [1.3, 2.907, 13.63], [3.368, 6.686, 16.674], [4.218, 9.343, 16.637], [10.033, 3.055, 16.609], [5.304, 9.575, 10.186], [8.457, 9.997, 19.102], [1.103, 6.606, 20.202]]}, "structure_after_r2SCAN": {"cell_angstrom": [10.5, 10.5, 29.0], "elements": "Si O O Si O O O O O O O O O O Si O O O O Si O Si O Si O O O Si O O Si O Si Si O O O O O Si O O Si Si Si Si Si O O O O O O Si Si O O O Si Si Si Si O O O O O O Si Si O O O O Hf O O Hf Hf O O Hf O O O O O Hf Hf O O Hf Hf O O Hf O O O O O Hf O O O Hf Hf Hf O O Hf O O O Hf O O O O O O O O Hf O Hf Hf Hf Hf O O O O O O O O Hf Hf Hf Hf O O O O O Ta O Ta O Ta O Ta O Ta O O Ta O O Mg O Mg O O O O O O", "tags": "1001111100110100100000001010110110011001000101000001100100111100111110012212212222211111122211212111212122211212122211221122112121112212122211111111111111111111111111111", "positions_angstrom": [[5.251, 5.114, 9.704], [6.033, 1.217, 6.169], [3.886, 8.082, 8.485], [2.94, 5.606, 11.448], [1.403, 1.512, 11.773], [0.125, 7.18, 11.53], [10.327, 0.518, 9.63], [6.173, 3.856, 10.037], [4.447, 2.524, 7.895], [1.002, 2.716, 5.132], [3.221, 2.992, 12.6], [7.969, 2.83, 11.736], [8.086, 0.843, 7.854], [1.292, 7.925, 9.448], [3.244, 1.565, 8.425], [6.092, 9.52, 7.701], [1.453, 4.951, 11.72], [9.304, 9.105, 7.904], [6.905, 5.936, 5.897], [1.547, 9.244, 5.736], [5.449, 5.414, 8.148], [9.769, 4.477, 8.364], [0.288, 3.91, 7.264], [2.596, 6.413, 5.859], [6.804, 0.07, 12.166], [10.462, 9.365, 5.456], [8.252, 9.654, 10.179], [6.982, 0.121, 6.871], [4.032, 5.456, 12.653], [3.649, 4.995, 10.105], [2.14, 1.703, 5.747], [9.114, 5.179, 11.684], [5.56, 6.089, 12.371], [4.805, 9.402, 8.672], [7.857, 9.764, 5.803], [8.712, 3.376, 9.158], [2.749, 7.23, 11.42], [8.753, 5.523, 7.674], [1.642, 5.239, 5.261], [3.011, 1.906, 11.452], [5.622, 3.816, 5.996], [9.032, 7.354, 5.84], [8.516, 5.862, 6.11], [8.261, 9.858, 11.798], [4.952, 2.414, 6.345], [0.391, 0.368, 11.183], [9.152, 8.893, 6.268], [4.192, 6.049, 5.839], [2.104, 0.169, 5.195], [2.278, 7.878, 5.154], [9.487, 4.816, 5.249], [2.833, 2.124, 9.86], [1.336, 9.564, 11.423], [5.515, 5.344, 6.512], [2.284, 7.912, 8.236], [6.658, 1.464, 10.002], [2.138, 6.531, 7.414], [2.01, 1.713, 7.383], [8.991, 10.35, 8.888], [1.395, 8.018, 11.035], [10.508, 5.606, 11.111], [7.482, 2.919, 10.199], [3.814, 0.082, 8.263], [1.738, 9.137, 7.339], [0.108, 5.227, 9.532], [9.582, 0.257, 12.132], [5.779, 6.231, 10.762], [4.367, 1.011, 11.552], [5.776, 0.476, 10.951], [0.465, 4.179, 5.674], [3.65, 2.209, 5.397], [1.133, 6.748, 15.305], [8.096, 10.565, 23.727], [2.848, 3.554, 23.744], [7.701, 8.992, 19.672], [2.848, 10.559, 23.732], [5.291, 7.051, 23.794], [0.845, 5.341, 19.432], [6.72, 3.554, 22.253], [10.535, 3.558, 23.79], [8.095, 3.562, 23.721], [1.475, 10.56, 22.261], [10.537, 7.061, 23.784], [1.416, 5.422, 17.544], [1.972, 10.543, 20.057], [1.814, 8.486, 17.868], [7.029, 1.682, 17.679], [5.14, 2.711, 17.32], [10.178, 5.375, 15.517], [2.848, 7.061, 23.743], [5.291, 3.549, 23.788], [1.477, 3.561, 22.27], [7.578, 5.353, 19.141], [9.132, 2.912, 18.684], [10.86, 5.309, 21.975], [3.708, 10.708, 15.145], [2.884, 8.807, 21.781], [9.49, 5.774, 19.371], [7.059, 8.976, 17.765], [6.696, 10.57, 20.184], [8.132, 8.809, 21.776], [6.857, 5.601, 15.849], [10.859, 8.81, 21.969], [8.669, 5.156, 16.992], [2.887, 5.312, 21.788], [9.39, 8.81, 23.358], [4.14, 1.802, 23.366], [7.807, 1.774, 19.604], [4.52, 8.363, 19.028], [8.134, 5.317, 21.772], [2.623, 1.893, 19.575], [5.291, 10.552, 23.791], [7.531, 9.964, 15.171], [10.537, 10.56, 23.784], [9.387, 1.809, 23.355], [8.131, 1.81, 21.769], [10.245, 4.072, 13.922], [7.059, 7.071, 20.101], [10.859, 1.812, 21.971], [5.604, 1.802, 21.969], [4.416, 1.747, 18.89], [2.478, 4.348, 14.971], [5.609, 5.306, 21.978], [4.14, 8.801, 23.366], [9.634, 8.167, 16.421], [2.683, 8.695, 19.633], [9.387, 5.309, 23.358], [8.687, 9.921, 16.78], [6.721, 10.555, 22.258], [1.798, 1.76, 17.744], [6.378, 6.467, 17.691], [1.536, 3.551, 20.092], [2.884, 1.814, 21.781], [5.608, 8.803, 21.976], [8.507, 5.923, 14.558], [8.097, 7.06, 23.737], [2.206, 9.367, 15.024], [1.478, 7.06, 22.266], [6.726, 7.056, 22.263], [4.143, 5.302, 23.371], [8.332, 4.181, 13.194], [6.244, 7.635, 15.446], [5.649, 7.557, 12.925], [6.931, 3.569, 20.09], [4.968, 4.845, 15.623], [4.495, 2.057, 15.552], [0.662, 1.667, 16.297], [3.708, 4.084, 17.802], [5.284, 8.108, 17.294], [4.957, 9.987, 13.886], [8.374, 3.07, 16.872], [9.125, 1.399, 16.178], [3.097, 5.256, 16.48], [6.673, 4.069, 17.506], [6.525, 8.92, 13.975], [6.388, 4.953, 13.172], [1.757, 1.604, 14.818], [1.061, 8.448, 16.186], [10.791, 10.295, 16.514], [7.613, 3.532, 15.131], [4.331, 3.825, 14.065], [8.116, 8.632, 12.816], [1.496, 3.288, 13.556], [3.796, 7.023, 16.659], [4.573, 9.769, 16.625], [10.374, 3.446, 16.386], [5.341, 9.615, 10.174], [8.961, 10.35, 18.889], [1.634, 7.051, 20.132]]}, "run_times": ["melt and quench of 2 cells with the learned potential PET-MAD, 64 runs (169 atoms): 2,224 to 4,476 s each on 4 vCPUs (AMD EPYC, Intel Xeon).", "r²SCAN relaxation, 128 runs (169 atoms): 119 to 1,225 s each on 16 vCPUs (AMD EPYC, Intel Xeon).", "HSE06 single point, 4 runs (169 atoms): 440 to 830 s each on 16 vCPUs (AMD EPYC, Intel Xeon)."]}